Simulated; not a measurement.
{"formula": "Al(H2PO2)3", "space_group": "C2/c", "property": "refractive index and optical absorption", "method": {"name": "r²SCAN by independent particles, moved to HSE06's gap, without excitons, local fields, phonons or spin–orbit coupling", "program": "dft", "known_error": "In our tests on 54 crystals with direct gaps over 1.2 eV, it missed the refractive index measured below the gap by 3% on average, while Abbe numbers were about a quarter too high, and absorption near the edge was often only half the measured."}, "notes": ["The onsets share the error of HSE06's gap. In our tests on 19 crystals other than halides to which it gave over 6 eV, HSE06 missed the measured gap, mostly an edge of absorption, by 0.65 eV on average, and was usually too narrow.", "The remaining notes are on the crystal's structure and ground state.", "The gap in r²SCAN is typically 20 to 30% too narrow, by our tests."], "values": {"refractive_index_at_long_wavelengths": 1.59, "electronic_permittivity": 2.52, "refractive_index_at_589_nm": 1.6, "refractive_index_at_589_nm_by_polarisation": {"at 32° from c": 1.59, "along b": 1.6, "at 52° from a": 1.62}, "birefringence_at_long_wavelengths": 0.023, "birefringence_at_589_nm": 0.024, "abbe_number": 63, "onset_of_direct_absorption_at_1_per_μm_eV": 7.68, "onset_above_band_gap_eV": 0.29, "onset_of_direct_absorption_at_10_per_μm_eV": 7.97, "direct_absorption_at_589_nm_per_μm": 0, "efficiency_of_an_ideal_solar_cell_0.5_μm_thick_by_direct_absorption_percent": 0.0}, "structure": {"cell": {"a": 12.01, "b": 7.864, "c": 7.872, "beta": 109.64}, "sites": [["Al", "4c", 0.25, 0.25, 0], ["H", "8f", 0.0664, 0.018, 0.6793], ["H", "8f", 0.0872, 0.4914, 0.1711], ["H", "8f", 0.099, 0.291, 0.3772], ["P", "4e", 0, 0.8733, 0.25], ["P", "8f", 0.1687, 0.3968, 0.3093], ["O", "8f", 0.0828, 0.2302, 0.9031], ["O", "8f", 0.2381, 0.4871, 0.9607], ["O", "8f", 0.2416, 0.2837, 0.2321]], "relaxed_in": "r²SCAN", "starting_structure": "a calculated one from the Open Quantum Materials Database"}, "ground_state": {"method": "r²SCAN", "program": "dft", "energy_above_hull_meV_per_atom": 33, "magnetic_order": "none"}, "notes_on_the_results": {"notes": ["Every transition is moved up by 1.10 eV, which makes the least direct gap 7.54 eV, as in HSE06. The band gap in HSE06 is 7.39 eV, and without phonons nothing is absorbed between the two.", "The transition across r²SCAN's least direct gap, at Γ, is forbidden or nearly so: its Kane energy 2|p|²/m is under 0.01 eV. The first transition at that point whose mean Kane energy is 1 eV or more lies 0.69 eV higher.", "Some polarisation reaches 1 per μm at 7.62 eV, and at 7.77 eV all of them do, a spread of 0.15 eV. The first polarisation lies nearly perpendicular to the ab plane and the last nearly perpendicular to the bc plane, 85° apart.", "Up to 15 eV, the mean ε₂, smoothed by 0.1 eV, has peaks of 2.6 at 10.8 eV and 3.6 at 12.2 eV."]}, "run_times": {"this_property": ["HSE06 single point with band energies (32 atoms, 18 k-points, bands at 5 k-points): 11 s on 16 vCPUs (AMD EPYC).", "r²SCAN single point with independent-particle optics (32 atoms, 48 k-points, 148 bands, k·p interpolation between the k-points): 42 s on 16 vCPUs (Intel Xeon).", "r²SCAN single point with independent-particle optics (32 atoms, 48 k-points, 1 k-point for the optics, 59 empty bands): 14 s on 16 vCPUs (Intel Xeon).", "Together these used 18 vCPU-minutes."]}}